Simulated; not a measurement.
{"formula": "IrAu5Zn6", "space_group": "C2/m", "property": "Mössbauer parameters", "of": {"nucleus": "197Au"}, "method": {"name": "r²SCAN", "program": "dft", "known_error": "Those of linear gold(I) were 11 to 38% too small, and those of square-planar gold(III) up to 1.9 mm/s off, most of all where the measured one is near zero."}, "notes": ["Spin–orbit coupling is left out, which can move the gradients at and beside Ir and Au. In our tests it moved some heavy elements' by next to nothing, and Bi's in Bi₂Se₃ by over half."], "structure": {"cell": {"a": 14.219, "b": 5.749, "c": 4.642, "beta": 104.79}, "sites": [["Ir", "2a", 0, 0, 0], ["Au", "2b", 0, 0.5, 0], ["Au", "4i", 0.1732, 0, 0.7294], ["Au", "4i", 0.3334, 0, 0.2979], ["Zn", "4h", 0, 0.2338, 0.5], ["Zn", "8j", 0.1603, 0.2425, 0.2128]], "relaxed_in": "r²SCAN", "starting_structure": "a calculated one from the Alexandria database"}, "values": {"sites": {"Au1": {"isomer_shift_mm_per_s": null, "quadrupole_splitting_mm_per_s": -2.61, "Vzz_1e21_V_per_m2": -24.3, "asymmetry": 0.29, "Vzz_axis": "along b (towards a neighbouring Ir)"}, "Au2": {"isomer_shift_mm_per_s": null, "quadrupole_splitting_mm_per_s": 0.91, "Vzz_1e21_V_per_m2": 8.53, "asymmetry": 0.03, "Vzz_axis": "at 50° to its shortest bond (to Zn)"}, "Au3": {"isomer_shift_mm_per_s": null, "quadrupole_splitting_mm_per_s": -0.98, "Vzz_1e21_V_per_m2": -9.09, "asymmetry": 0.29, "Vzz_axis": "along b (towards a neighbouring Au)"}}}, "ground_state": {"method": "r²SCAN", "program": "dft", "energy_above_hull_meV_per_atom": 23, "magnetic_order": "none"}, "notes_on_the_results": {"notes": ["The parameters are for atoms at rest. Velocities are for the γ ray of 77.3 keV. The splitting has the sign of eQVzz, for the ground level's tabulated quadrupole moment Q of +547 mb (Stone, IAEA, INDC(NDS)-0833, 2021). A site's number counts its element's sites in the structure's order.", "At Au1 the isomer shift comes out as +1.95 mm/s.", "At Au2 the isomer shift comes out as +1.56 mm/s.", "At Au3 the isomer shift comes out as +2.38 mm/s.", "By Löwdin's projections in the DFT code, Au1's d orbitals hold 9.74 electrons, and dxy + dx²−y² − (dxz + dyz)/2 − dz² is +0.06, with z along the axis of Vzz; Au2's d orbitals hold 9.77 electrons, and dxy + dx²−y² − (dxz + dyz)/2 − dz² is −0.01, with z along the axis of Vzz; Au3's d orbitals hold 9.78 electrons, and dxy + dx²−y² − (dxz + dyz)/2 − dz² is +0.01, with z along the axis of Vzz. These counts move charge from anions to cations, so they compare only between sites with like neighbours, and to about 0.03 electron. A positive imbalance makes Vzz more positive, but uneven p orbitals, which aren't counted, often outweigh it.", "The isomer shift is against a source in Pt, from the density at the nucleus by a straight line that is fitted to the measured shifts of 12 sites. It misses those by nearly a fifth of their range, so the shift isn't given as a value."]}, "run_times": {"this_property": ["r²SCAN single point with electric field gradients (12 atoms, 1,125 k-points): 40 s on 16 vCPUs (Intel Xeon).", "r²SCAN single point with electric field gradients on a coarser k-mesh as a check (12 atoms, 540 k-points): 95 s on 4 vCPUs (Intel Xeon).", "r²SCAN single point (12 atoms, 540 k-points): 27 s on 16 vCPUs (AMD EPYC).", "Together these used 24 vCPU-minutes."]}}